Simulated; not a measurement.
{"series": "dissociative adsorption, as the face changes (reaction: BH₃(g) → BH₂* + H*; crystal: Ge; cover of the other sites: H)", "what_changes": "the face", "about": "These values are gathered from the members' own records, and the series may have further members that aren't given here. A pair of members is compared in the methods that have both. The methods disagree on it if two put it in opposite orders, each by more than any stated margin, and it's otherwise too close to tell if one is within that margin. Signs are counted likewise. A percentage is null where the mean size is within the margin. Agreement between methods doesn't show that they're right.", "quantities": [{"quantity": "the barrier from the lowest earlier minimum on the surface to the saddle, in eV", "methods_and_checks": ["Plane-wave PAW DFT on slabs in the DFT code, with no zero-point terms. A learned potential proposed the structures, r²SCAN+rVV10 converged them, and any other method is a single point on those. This sort of step missed our check against measurements. Against 3 measured activation energies of hydrides' and HCl's sticking on Si(001) and Ge(001), with zero-point terms added and the lowest of our mechanisms for each, r²SCAN+rVV10 was off by 0.33 eV on average (98% of their mean size), and too low in each. On the same structures the error was 0.26 eV (77%) in HSE06-D3(BJ), 0.21 eV (62%) in rev-vdW-DF2, 0.19 eV (57%) in RPBE. An apparent activation energy of sticking is only a rough measure of the saddle's energy from the gas. RPBE has no dispersion term, so can put a state that dispersion binds, as it does a large adsorbed molecule, far too high. The methods' agreement is therefore also counted without it. A value “on a cluster” is a hybrid's on the slab, corrected to the named method on a cluster that is cut from it, and so isn't independent of that hybrid's."], "members": [{"member": "(001)-2×1, at the two atoms of one dimer (bare Ge and bare Ge)", "note": "Its own record lists a doubt.", "r²SCAN+rVV10": 0.09, "HSE06-D3(BJ)": 0.09, "rev-vdW-DF2": 0.12, "RPBE": 0.12, "ωB97M-V on a cluster": 0.02}, {"member": "(110), at two bonded surface atoms (bare Ge and bare Ge)", "r²SCAN+rVV10": 0.23, "CCSD(T) on a cluster": 0.19, "HSE06-D3(BJ)": 0.21, "rev-vdW-DF2": 0.29, "RPBE": 0.3, "ωB97M-V on a cluster": 0.17}], "agreement": {"margin": 0.03, "all methods but RPBE and ωB97M-V on a cluster and CCSD(T) on a cluster": {"on_each_member's_sign": {"agree": 2, "disagree": 0}, "on_each_pair's_order": {"agree": 1, "disagree": 0}}, "all methods": {"on_each_member's_sign": {"agree": 1, "disagree": 0, "too_close_to_tell": 1}, "on_each_pair's_order": {"agree": 1, "disagree": 0}}, "HSE06-D3(BJ) against r²SCAN+rVV10": {"on_each_member's_sign": {"agree": 2, "disagree": 0}, "on_each_pair's_order": {"agree": 1, "disagree": 0}, "mean_difference": -0.01, "mean_absolute_difference_as_percent_of_the_mean_size": 6.3, "mean_absolute_difference_in_changes_between_members_as_percent_of_their_mean_size": 14.3}, "rev-vdW-DF2 against r²SCAN+rVV10": {"on_each_member's_sign": {"agree": 2, "disagree": 0}, "on_each_pair's_order": {"agree": 1, "disagree": 0}, "mean_difference": 0.045, "mean_absolute_difference_as_percent_of_the_mean_size": 28.1, "mean_absolute_difference_in_changes_between_members_as_percent_of_their_mean_size": 21.4}, "RPBE against r²SCAN+rVV10": {"on_each_member's_sign": {"agree": 2, "disagree": 0}, "on_each_pair's_order": {"agree": 1, "disagree": 0}, "mean_difference": 0.05, "mean_absolute_difference_as_percent_of_the_mean_size": 31.2, "mean_absolute_difference_in_changes_between_members_as_percent_of_their_mean_size": 28.6}, "ωB97M-V on a cluster against r²SCAN+rVV10": {"on_each_member's_sign": {"agree": 1, "disagree": 0, "too_close_to_tell": 1}, "on_each_pair's_order": {"agree": 1, "disagree": 0}, "mean_difference": -0.065, "mean_absolute_difference_as_percent_of_the_mean_size": 40.6, "mean_absolute_difference_in_changes_between_members_as_percent_of_their_mean_size": 7.1}}}, {"quantity": "the largest rise on the whole way from the reactants to the products, any desorption included, in eV", "methods_and_checks": ["Plane-wave PAW DFT on slabs in the DFT code, with no zero-point terms. A learned potential proposed the structures, r²SCAN+rVV10 converged them, and any other method is a single point on those. This sort of step missed our check against measurements. Against 3 measured activation energies of hydrides' and HCl's sticking on Si(001) and Ge(001), with zero-point terms added and the lowest of our mechanisms for each, r²SCAN+rVV10 was off by 0.33 eV on average (98% of their mean size), and too low in each. On the same structures the error was 0.26 eV (77%) in HSE06-D3(BJ), 0.21 eV (62%) in rev-vdW-DF2, 0.19 eV (57%) in RPBE. An apparent activation energy of sticking is only a rough measure of the saddle's energy from the gas. RPBE has no dispersion term, so can put a state that dispersion binds, as it does a large adsorbed molecule, far too high. The methods' agreement is therefore also counted without it. A value “on a cluster” is a hybrid's on the slab, corrected to the named method on a cluster that is cut from it, and so isn't independent of that hybrid's."], "members": [{"member": "(001)-2×1, at the two atoms of one dimer (bare Ge and bare Ge)", "note": "Its own record lists a doubt.", "r²SCAN+rVV10": 0.09, "HSE06-D3(BJ)": 0.09, "rev-vdW-DF2": 0.12, "RPBE": 0.12, "ωB97M-V on a cluster": 0.02}, {"member": "(110), at two bonded surface atoms (bare Ge and bare Ge)", "r²SCAN+rVV10": 0.23, "CCSD(T) on a cluster": 0.19, "HSE06-D3(BJ)": 0.21, "rev-vdW-DF2": 0.29, "RPBE": 0.3, "ωB97M-V on a cluster": 0.17}], "agreement": {"margin": 0.03, "all methods but RPBE and ωB97M-V on a cluster and CCSD(T) on a cluster": {"on_each_member's_sign": {"agree": 2, "disagree": 0}, "on_each_pair's_order": {"agree": 1, "disagree": 0}}, "all methods": {"on_each_member's_sign": {"agree": 1, "disagree": 0, "too_close_to_tell": 1}, "on_each_pair's_order": {"agree": 1, "disagree": 0}}, "HSE06-D3(BJ) against r²SCAN+rVV10": {"on_each_member's_sign": {"agree": 2, "disagree": 0}, "on_each_pair's_order": {"agree": 1, "disagree": 0}, "mean_difference": -0.01, "mean_absolute_difference_as_percent_of_the_mean_size": 6.3, "mean_absolute_difference_in_changes_between_members_as_percent_of_their_mean_size": 14.3}, "rev-vdW-DF2 against r²SCAN+rVV10": {"on_each_member's_sign": {"agree": 2, "disagree": 0}, "on_each_pair's_order": {"agree": 1, "disagree": 0}, "mean_difference": 0.045, "mean_absolute_difference_as_percent_of_the_mean_size": 28.1, "mean_absolute_difference_in_changes_between_members_as_percent_of_their_mean_size": 21.4}, "RPBE against r²SCAN+rVV10": {"on_each_member's_sign": {"agree": 2, "disagree": 0}, "on_each_pair's_order": {"agree": 1, "disagree": 0}, "mean_difference": 0.05, "mean_absolute_difference_as_percent_of_the_mean_size": 31.2, "mean_absolute_difference_in_changes_between_members_as_percent_of_their_mean_size": 28.6}, "ωB97M-V on a cluster against r²SCAN+rVV10": {"on_each_member's_sign": {"agree": 1, "disagree": 0, "too_close_to_tell": 1}, "on_each_pair's_order": {"agree": 1, "disagree": 0}, "mean_difference": -0.065, "mean_absolute_difference_as_percent_of_the_mean_size": 40.6, "mean_absolute_difference_in_changes_between_members_as_percent_of_their_mean_size": 7.1}}}, {"quantity": "the saddle's energy from the gas, in eV", "methods_and_checks": ["Plane-wave PAW DFT on slabs in the DFT code, with no zero-point terms. A learned potential proposed the structures, r²SCAN+rVV10 converged them, and any other method is a single point on those. This sort of step missed our check against measurements. Against 3 measured activation energies of hydrides' and HCl's sticking on Si(001) and Ge(001), with zero-point terms added and the lowest of our mechanisms for each, r²SCAN+rVV10 was off by 0.33 eV on average (98% of their mean size), and too low in each. On the same structures the error was 0.26 eV (77%) in HSE06-D3(BJ), 0.21 eV (62%) in rev-vdW-DF2, 0.19 eV (57%) in RPBE. An apparent activation energy of sticking is only a rough measure of the saddle's energy from the gas. RPBE has no dispersion term, so can put a state that dispersion binds, as it does a large adsorbed molecule, far too high. The methods' agreement is therefore also counted without it. A value “on a cluster” is a hybrid's on the slab, corrected to the named method on a cluster that is cut from it, and so isn't independent of that hybrid's."], "members": [{"member": "(001)-2×1, at the two atoms of one dimer (bare Ge and bare Ge)", "note": "Its own record lists a doubt.", "r²SCAN+rVV10": -1.48, "HSE06-D3(BJ)": -1.46, "rev-vdW-DF2": -1.12, "RPBE": -0.82, "ωB97M-V on a cluster": -1.37}, {"member": "(110), at two bonded surface atoms (bare Ge and bare Ge)", "r²SCAN+rVV10": -0.87, "CCSD(T) on a cluster": -0.69, "HSE06-D3(BJ)": -0.92, "rev-vdW-DF2": -0.68, "RPBE": -0.37, "ωB97M-V on a cluster": -0.77}], "agreement": {"margin": 0.03, "all methods but RPBE and ωB97M-V on a cluster and CCSD(T) on a cluster": {"on_each_member's_sign": {"agree": 2, "disagree": 0}, "on_each_pair's_order": {"agree": 1, "disagree": 0}}, "all methods": {"on_each_member's_sign": {"agree": 2, "disagree": 0}, "on_each_pair's_order": {"agree": 1, "disagree": 0}}, "HSE06-D3(BJ) against r²SCAN+rVV10": {"on_each_member's_sign": {"agree": 2, "disagree": 0}, "on_each_pair's_order": {"agree": 1, "disagree": 0}, "mean_difference": -0.015, "mean_absolute_difference_as_percent_of_the_mean_size": 3.0, "mean_absolute_difference_in_changes_between_members_as_percent_of_their_mean_size": 11.5}, "rev-vdW-DF2 against r²SCAN+rVV10": {"on_each_member's_sign": {"agree": 2, "disagree": 0}, "on_each_pair's_order": {"agree": 1, "disagree": 0}, "mean_difference": 0.275, "mean_absolute_difference_as_percent_of_the_mean_size": 23.4, "mean_absolute_difference_in_changes_between_members_as_percent_of_their_mean_size": 27.9}, "RPBE against r²SCAN+rVV10": {"on_each_member's_sign": {"agree": 2, "disagree": 0}, "on_each_pair's_order": {"agree": 1, "disagree": 0}, "mean_difference": 0.58, "mean_absolute_difference_as_percent_of_the_mean_size": 49.4, "mean_absolute_difference_in_changes_between_members_as_percent_of_their_mean_size": 26.2}, "ωB97M-V on a cluster against r²SCAN+rVV10": {"on_each_member's_sign": {"agree": 2, "disagree": 0}, "on_each_pair's_order": {"agree": 1, "disagree": 0}, "mean_difference": 0.105, "mean_absolute_difference_as_percent_of_the_mean_size": 8.9, "mean_absolute_difference_in_changes_between_members_as_percent_of_their_mean_size": 1.6}}}, {"quantity": "the adsorption energy, in eV", "methods_and_checks": ["Plane-wave PAW DFT on slabs in the DFT code, with no zero-point terms. A learned potential proposed the structures, r²SCAN+rVV10 converged them, and any other method is a single point on those. This sort of step missed our check against measurements. Against 3 measured activation energies of hydrides' and HCl's sticking on Si(001) and Ge(001), with zero-point terms added and the lowest of our mechanisms for each, r²SCAN+rVV10 was off by 0.33 eV on average (98% of their mean size), and too low in each. On the same structures the error was 0.26 eV (77%) in HSE06-D3(BJ), 0.21 eV (62%) in rev-vdW-DF2, 0.19 eV (57%) in RPBE. An apparent activation energy of sticking is only a rough measure of the saddle's energy from the gas. RPBE has no dispersion term, so can put a state that dispersion binds, as it does a large adsorbed molecule, far too high. The methods' agreement is therefore also counted without it. A value “on a cluster” is a hybrid's on the slab, corrected to the named method on a cluster that is cut from it, and so isn't independent of that hybrid's."], "members": [{"member": "(001)-2×1, at the two atoms of one dimer (bare Ge and bare Ge)", "note": "Its own record lists a doubt.", "r²SCAN+rVV10": -1.57, "HSE06-D3(BJ)": -1.55, "rev-vdW-DF2": -1.24, "RPBE": -0.94, "ωB97M-V on a cluster": -1.39}, {"member": "(110), at two bonded surface atoms (bare Ge and bare Ge)", "r²SCAN+rVV10": -1.2, "CCSD(T) on a cluster": -1.02, "HSE06-D3(BJ)": -1.19, "rev-vdW-DF2": -0.88, "RPBE": -0.54, "ωB97M-V on a cluster": -1.01}], "agreement": {"margin": 0.03, "all methods but RPBE and ωB97M-V on a cluster and CCSD(T) on a cluster": {"on_each_member's_sign": {"agree": 2, "disagree": 0}, "on_each_pair's_order": {"agree": 1, "disagree": 0}}, "all methods": {"on_each_member's_sign": {"agree": 2, "disagree": 0}, "on_each_pair's_order": {"agree": 1, "disagree": 0}}, "HSE06-D3(BJ) against r²SCAN+rVV10": {"on_each_member's_sign": {"agree": 2, "disagree": 0}, "on_each_pair's_order": {"agree": 1, "disagree": 0}, "mean_difference": 0.015, "mean_absolute_difference_as_percent_of_the_mean_size": 1.1, "mean_absolute_difference_in_changes_between_members_as_percent_of_their_mean_size": 2.7}, "rev-vdW-DF2 against r²SCAN+rVV10": {"on_each_member's_sign": {"agree": 2, "disagree": 0}, "on_each_pair's_order": {"agree": 1, "disagree": 0}, "mean_difference": 0.325, "mean_absolute_difference_as_percent_of_the_mean_size": 23.5, "mean_absolute_difference_in_changes_between_members_as_percent_of_their_mean_size": 2.7}, "RPBE against r²SCAN+rVV10": {"on_each_member's_sign": {"agree": 2, "disagree": 0}, "on_each_pair's_order": {"agree": 1, "disagree": 0}, "mean_difference": 0.645, "mean_absolute_difference_as_percent_of_the_mean_size": 46.6, "mean_absolute_difference_in_changes_between_members_as_percent_of_their_mean_size": 8.1}, "ωB97M-V on a cluster against r²SCAN+rVV10": {"on_each_member's_sign": {"agree": 2, "disagree": 0}, "on_each_pair's_order": {"agree": 1, "disagree": 0}, "mean_difference": 0.185, "mean_absolute_difference_as_percent_of_the_mean_size": 13.4, "mean_absolute_difference_in_changes_between_members_as_percent_of_their_mean_size": 2.7}}}, {"quantity": "the reaction energy, in eV", "methods_and_checks": ["Plane-wave PAW DFT on slabs in the DFT code, with no zero-point terms. A learned potential proposed the structures, r²SCAN+rVV10 converged them, and any other method is a single point on those. This sort of step missed our check against measurements. Against 3 measured activation energies of hydrides' and HCl's sticking on Si(001) and Ge(001), with zero-point terms added and the lowest of our mechanisms for each, r²SCAN+rVV10 was off by 0.33 eV on average (98% of their mean size), and too low in each. On the same structures the error was 0.26 eV (77%) in HSE06-D3(BJ), 0.21 eV (62%) in rev-vdW-DF2, 0.19 eV (57%) in RPBE. An apparent activation energy of sticking is only a rough measure of the saddle's energy from the gas. RPBE has no dispersion term, so can put a state that dispersion binds, as it does a large adsorbed molecule, far too high. The methods' agreement is therefore also counted without it. A value “on a cluster” is a hybrid's on the slab, corrected to the named method on a cluster that is cut from it, and so isn't independent of that hybrid's."], "members": [{"member": "(001)-2×1, at the two atoms of one dimer (bare Ge and bare Ge)", "note": "Its own record lists a doubt.", "r²SCAN+rVV10": -1.76, "HSE06-D3(BJ)": -1.77, "rev-vdW-DF2": -1.44, "RPBE": -1.12, "ωB97M-V on a cluster": -1.63}, {"member": "(110), at two bonded surface atoms (bare Ge and bare Ge)", "r²SCAN+rVV10": -1.42, "CCSD(T) on a cluster": -1.39, "HSE06-D3(BJ)": -1.43, "rev-vdW-DF2": -1.03, "RPBE": -0.7, "ωB97M-V on a cluster": -1.38}], "agreement": {"margin": 0.03, "all methods but RPBE and ωB97M-V on a cluster and CCSD(T) on a cluster": {"on_each_member's_sign": {"agree": 2, "disagree": 0}, "on_each_pair's_order": {"agree": 1, "disagree": 0}}, "all methods": {"on_each_member's_sign": {"agree": 2, "disagree": 0}, "on_each_pair's_order": {"agree": 1, "disagree": 0}}, "HSE06-D3(BJ) against r²SCAN+rVV10": {"on_each_member's_sign": {"agree": 2, "disagree": 0}, "on_each_pair's_order": {"agree": 1, "disagree": 0}, "mean_difference": -0.01, "mean_absolute_difference_as_percent_of_the_mean_size": 0.6, "mean_absolute_difference_in_changes_between_members_as_percent_of_their_mean_size": 0.0}, "rev-vdW-DF2 against r²SCAN+rVV10": {"on_each_member's_sign": {"agree": 2, "disagree": 0}, "on_each_pair's_order": {"agree": 1, "disagree": 0}, "mean_difference": 0.355, "mean_absolute_difference_as_percent_of_the_mean_size": 22.3, "mean_absolute_difference_in_changes_between_members_as_percent_of_their_mean_size": 20.6}, "RPBE against r²SCAN+rVV10": {"on_each_member's_sign": {"agree": 2, "disagree": 0}, "on_each_pair's_order": {"agree": 1, "disagree": 0}, "mean_difference": 0.68, "mean_absolute_difference_as_percent_of_the_mean_size": 42.8, "mean_absolute_difference_in_changes_between_members_as_percent_of_their_mean_size": 23.5}, "ωB97M-V on a cluster against r²SCAN+rVV10": {"on_each_member's_sign": {"agree": 2, "disagree": 0}, "on_each_pair's_order": {"agree": 1, "disagree": 0}, "mean_difference": 0.085, "mean_absolute_difference_as_percent_of_the_mean_size": 5.3, "mean_absolute_difference_in_changes_between_members_as_percent_of_their_mean_size": 26.5}}}]}